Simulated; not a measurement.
{"formula": "Ca2Mg5Au3", "space_group": "Cmc2_1", "property": "Mössbauer parameters", "of": {"nucleus": "197Au"}, "method": {"name": "r²SCAN", "program": "dft", "known_error": "Those of linear gold(I) were 11 to 38% too small, and those of square-planar gold(III) up to 1.9 mm/s off, most of all where the measured one is near zero."}, "notes": ["Spin–orbit coupling is left out, which can move the gradients at and beside Au. In our tests it moved some heavy elements' by next to nothing, and Bi's in Bi₂Se₃ by over half.", "The line was fitted to shifts from −1.47 to +2.45 mm/s, so one outside that range may be further off."], "caution": "Some of these results are doubtful; see the notes after them.", "structure": {"cell": {"a": 4.429, "b": 27.092, "c": 7.494}, "sites": [["Ca", "4a", 0, 0.0261, 0], ["Ca", "4a", 0, 0.3238, 0.0821], ["Mg", "4a", 0, 0.096, 0.3839], ["Mg", "4a", 0, 0.2081, 0.8864], ["Mg", "4a", 0, 0.2098, 0.2776], ["Mg", "4a", 0, 0.3692, 0.5508], ["Mg", "4a", 0, 0.4445, 0.1693], ["Au", "4a", 0, 0.1132, 0.7577], ["Au", "4a", 0, 0.2645, 0.5821], ["Au", "4a", 0, 0.4571, 0.7909]], "relaxed_in": "r²SCAN", "starting_structure": "a calculated one from the Alexandria database"}, "values": {"sites": {"Au1": {"isomer_shift_mm_per_s": null, "quadrupole_splitting_mm_per_s": 1.68, "Vzz_1e21_V_per_m2": 14.5, "asymmetry": 0.74, "Vzz_axis": "towards a neighbouring Ca"}, "Au2": {"isomer_shift_mm_per_s": null, "quadrupole_splitting_mm_per_s": 0.35, "Vzz_1e21_V_per_m2": 3.22, "asymmetry": 0.43, "Vzz_axis": "along c"}, "Au3": {"isomer_shift_mm_per_s": null, "quadrupole_splitting_mm_per_s": -0.74, "Vzz_1e21_V_per_m2": -6.72, "asymmetry": 0.46, "Vzz_axis": "at 60° to its shortest bond (to Mg)"}}}, "ground_state": {"method": "r²SCAN", "program": "dft", "energy_above_hull_meV_per_atom": 34, "magnetic_order": "none"}, "notes_on_the_results": {"notes": ["The parameters are for atoms at rest. Velocities are for the γ ray of 77.3 keV. The splitting has the sign of eQVzz, for the ground level's tabulated quadrupole moment Q of +547 mb (Stone, IAEA, INDC(NDS)-0833, 2021). A site's number counts its element's sites in the structure's order.", "At Au1 the isomer shift comes out as +6.48 mm/s.", "At Au2 the isomer shift comes out as +6.08 mm/s.", "At Au2, a coarser mesh of k-points changes the quadrupole splitting by 0.07 mm/s.", "At Au3 the isomer shift comes out as +6.10 mm/s.", "By Löwdin's projections in the DFT code, Au1's d orbitals hold 9.78 electrons, and dxy + dx²−y² − (dxz + dyz)/2 − dz² is +0.02, with z along the axis of Vzz; Au2's d orbitals hold 9.81 electrons, and dxy + dx²−y² − (dxz + dyz)/2 − dz² is −0.01, with z along the axis of Vzz; Au3's d orbitals hold 9.78 electrons, and dxy + dx²−y² − (dxz + dyz)/2 − dz² is −0.01, with z along the axis of Vzz. These counts move charge from anions to cations, so they compare only between sites with like neighbours, and to about 0.03 electron. A positive imbalance makes Vzz more positive, but uneven p orbitals, which aren't counted, often outweigh it.", "The isomer shift is against a source in Pt, from the density at the nucleus by a straight line that is fitted to the measured shifts of 12 sites. It misses those by nearly a fifth of their range, so the shift isn't given as a value."]}, "run_times": {"this_property": ["r²SCAN single point with electric field gradients (20 atoms, 450 k-points): 5.8 min on 4 vCPUs (Intel Xeon).", "r²SCAN single point with electric field gradients on a coarser k-mesh as a check (20 atoms, 288 k-points): 4.6 min on 4 vCPUs (Intel Xeon).", "r²SCAN single point (20 atoms, 288 k-points): 51 s on 16 vCPUs (AMD EPYC).", "Together these used 55 vCPU-minutes."]}}